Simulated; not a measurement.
{"material": "amorphous Si₅₀Hf₂₇Al₂₃ oxynitride with 50% N", "nominal_atomic_percent": {"Al": 9.17, "Hf": 10.77, "N": 30.06, "O": 30.06, "Si": 19.94}, "how_its_cells_were_made": "The learned potential PET-MAD-S 1.6 cooled 6 melts of about 102 atoms (starting temperature 3900 to 4500 K) at 86 to 98 K/ps, with its pressure corrected to DFT's, to 45% of their starting temperature, and then to 300 K in a few ps. VASP, in r²SCAN+rVV10 without spin, then relaxed each glass's atoms and volume at 0 K. Springs kept the hot anions from pairing. So fast a quench leaves more disorder than a real glass has, and the composition may really crystallise or unmix.", "cell": "Number 4 of 6. One cell's values scatter about the glass's.", "atoms_in_the_cell": {"Al": 9, "Hf": 11, "N": 31, "O": 31, "Si": 21}, "structure": {"method": "A learned potential's quench, last relaxed in r²SCAN+rVV10 by our DFT code.", "cubic_cell_side_angstrom": 10.694, "positions_angstrom": {"Al": [[1.31, 3.52, 1.14], [5.79, 10.1, 10.69], [4.75, 2.79, 7.89], [4.43, 4.66, 10.13], [8.29, 0.77, 9.27], [9.27, 5.82, 8.32], [9.09, 3.55, 3.19], [2.83, 1.32, 4.15], [5.6, 9.41, 8.28]], "Hf": [[0.37, 8.05, 6.97], [7.52, 3.62, 9.56], [3.98, 4.0, 3.26], [9.39, 2.52, 6.52], [2.86, 0.24, 0.03], [8.05, 8.49, 1.4], [5.26, 10.3, 2.93], [1.59, 2.57, 8.99], [1.3, 4.58, 4.34], [1.57, 6.65, 1.69], [6.9, 4.98, 6.3]], "N": [[1.99, 4.68, 2.44], [10.65, 6.41, 4.93], [0.81, 10.08, 6.65], [10.26, 3.59, 4.72], [8.57, 1.57, 0.23], [7.02, 6.87, 5.38], [1.3, 7.11, 10.47], [10.15, 3.45, 1.58], [5.82, 8.74, 1.22], [7.26, 5.5, 8.42], [7.76, 4.48, 0.87], [9.61, 8.89, 0.07], [0.09, 1.83, 7.89], [5.83, 9.56, 6.49], [9.07, 4.77, 6.78], [8.26, 5.04, 4.04], [2.92, 5.45, 5.34], [2.94, 3.25, 7.67], [5.22, 0.77, 1.03], [4.91, 3.94, 1.3], [8.65, 7.64, 3.13], [1.1, 1.79, 0.4], [6.08, 0.85, 4.46], [6.22, 6.27, 2.52], [5.58, 3.45, 9.35], [7.18, 9.94, 9.39], [3.53, 2.08, 2.6], [5.55, 6.09, 0.07], [2.71, 3.05, 4.87], [7.79, 2.31, 2.98], [0.82, 8.2, 2.83]], "O": [[1.3, 4.36, 10.21], [0.76, 9.05, 8.79], [3.44, 2.34, 10.51], [3.79, 0.16, 5.04], [7.45, 2.9, 5.71], [3.21, 5.6, 9.29], [2.21, 7.49, 7.0], [3.23, 9.87, 2.53], [5.65, 8.67, 3.98], [2.7, 8.21, 4.58], [8.08, 2.19, 8.23], [10.22, 6.01, 1.47], [5.15, 1.28, 7.15], [1.55, 9.61, 0.5], [9.19, 7.74, 8.1], [4.42, 10.05, 9.53], [3.58, 7.01, 1.82], [9.7, 0.94, 5.28], [7.73, 7.49, 10.16], [0.48, 6.02, 8.2], [9.51, 10.37, 8.59], [5.62, 7.7, 8.57], [4.65, 7.22, 6.05], [5.71, 3.66, 4.11], [7.51, 10.34, 2.14], [9.46, 4.76, 9.78], [5.01, 4.11, 6.58], [1.35, 10.66, 4.07], [1.97, 0.51, 8.93], [10.15, 8.94, 4.99], [9.87, 0.82, 2.21]], "Si": [[7.46, 6.53, 3.75], [0.09, 10.48, 5.22], [8.65, 8.83, 9.31], [3.35, 3.99, 6.21], [5.86, 8.16, 5.52], [2.08, 9.19, 3.45], [6.29, 5.02, 1.33], [6.49, 6.68, 9.39], [4.45, 2.25, 1.14], [9.52, 5.13, 5.2], [5.14, 7.23, 1.45], [10.2, 1.79, 0.92], [8.24, 1.07, 1.95], [0.57, 8.64, 10.37], [6.74, 2.37, 4.31], [10.2, 7.72, 3.85], [9.42, 4.81, 0.74], [1.61, 5.84, 9.41], [3.1, 7.11, 5.74], [5.23, 0.33, 5.85], [0.49, 0.07, 8.15]]}}, "density": {"method": "The volume that VASP's r²SCAN+rVV10 gave after the learned potential's quench.", "known_error": "It was 4% from the measured density (root mean square) in 45 oxide glasses and dense films.", "g_per_cm3": 5.06}, "thermal_conductivity": {"method": "Calculated by the harmonic theory of Allen and Feldman, in r²SCAN+rVV10 without spin, by our plane-wave PAW DFT code. That relaxed the cell's atoms again at its volume, to 0.003 eV/Å, and found its force constants by perturbation theory, at 500 eV and Γ. They were interpolated to 4×4×4 wavevectors, with the long-ranged forces of the Born charges. A mode's diffusivity sums its couplings to the others by the heat flux, and we gave that sum's delta function a Gaussian's standard deviation of 1.5 meV, which is four spacings of the lower half of the modes. The modes have Bose–Einstein statistics, and the structure is frozen at every temperature. Anharmonicity, the long free paths of sound waves, any electrons' heat and a film's interfaces are left out.", "known_error": "It usually reads low, and it failed its check on films. For about 55 bulk oxide glasses at room temperature, it gave a median 0.8 of the measured value, and 0.65 to 1.1 for eight in ten. About a quarter of those were measured as diffusivities, which we multiplied by our own heat capacities. For 19 oxide and nitride films the median was 0.8 too, but that range was 0.5 to 1.6, and it predicted the changes between one laboratory's films no better than assuming none. In–Zn and In–Ga–Zn oxides read 0.45 to 0.75, and no oxide of Hf or Zr could be checked. Other temperatures are nearly unchecked, and the cold values can be much lower still, as Si₃N₄'s was at 100 K.", "at_300_k_w_per_m_k": 0.819, "along_x_y_and_z_at_300_k_w_per_m_k": [0.812, 0.856, 0.788], "by_temperature_w_per_m_k": {"100 K": 0.341, "150 K": 0.508, "200 K": 0.64, "250 K": 0.741, "300 K": 0.819, "400 K": 0.924, "500 K": 0.988, "600 K": 1.03}}, "dielectric_response": {"method": "Perturbation theory in r²SCAN+rVV10 by our DFT code, on a shifted 2×2×2 mesh, with the ions' part from the harmonic modes at Γ. One soft mode can dominate that part in a cell.", "known_error": "These weren't themselves checked against measurements. In 356 oxide cells both constants were a median 2% above those of a method in VASP, whose static constant erred by about 25% against measured oxides. That one was 1.6 to 1.8 times too high for five of nine films with much La or Zr, and only 0.4 to 0.6 of the four highest measured constants, those of Nb₂O₅, SrTa₂O₆, LaLuO₃ and a bismuth borate.", "electronic_dielectric_constant": 4.0, "static_dielectric_constant": 12.6, "mean_born_charges_e": {"Al": 2.79, "Hf": 4.48, "N": -2.5, "O": -2.17, "Si": 3.35}}, "run_times": ["r²SCAN+rVV10 relaxation, perturbation theory with a field and Allen–Feldman sums in our DFT code (103 atoms): 614 s on 16 vCPUs (AMD EPYC)."]}